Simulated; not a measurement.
{"formula": "Bi2O2(SeO4)", "space_group": "Ccce", "property": "effective masses", "method": {"name": "r²SCAN without spin–orbit coupling or phonons, as the bare bands' conductivity masses, averaged over each edge's carriers at 300 K", "program": "The DFT code and BoltzTraP2 26.3.1", "known_error": "Without spin–orbit coupling, masses in compounds of Tl, Pb, Bi, Po or At can be far off, and in our tests on two lead chalcogenides were about four times the measured ones or more."}, "notes": ["A carrier's mass is the harmonic mean over directions.", "The distance to the next band is the least at one k-point, among the states within 0.1 eV of the edge.", "Spin–orbit coupling on its heavy atoms can change the masses markedly.", "Coordinates of k are in the reciprocal axes of the conventional cell.", "The remaining notes are on the crystal's structure and ground state.", "With spin–orbit coupling a gap in r²SCAN is usually too narrow, so it needn't be nearer the real one than the gap without."], "structure": {"origin_choice": 2, "cell": {"a": 5.727, "b": 15.22, "c": 5.746}, "sites": [["Bi", "8f", 0, 0.5788, 0.25], ["Se", "4a", 0, 0.25, 0.25], ["O", "8h", 0.25, 0, 0.0115], ["O", "16i", 0.1569, 0.1803, 0.4063]], "relaxed_in": "r²SCAN", "starting_structure": "a guess, made by putting other elements into another crystal's structure, and relaxing or resizing it with learned potentials"}, "values": {"electron_mass_mₑ": 0.5, "electron_masses_by_direction_mₑ": {"along c": 0.35, "along a": 0.36, "along b": 2.8}, "electron_density_of_states_mass_mₑ": 0.67, "effective_density_of_conduction_states_at_300_K_per_cm3": 1.4e+19, "conduction_bottom_at": "zone-boundary point k = (0, 1, 0)", "distance_to_the_next_conduction_band_eV": 0.84, "hole_mass_mₑ": 2.2, "hole_masses_by_direction_mₑ": {"along a": 1.6, "along c": 2.5, "along b": 2.8}, "hole_density_of_states_mass_mₑ": 5.3, "effective_density_of_valence_states_at_300_K_per_cm3": 3.1e+20, "valence_top_at": "near k = (0, 0, 0.2)", "distance_to_the_next_valence_band_eV": 0.0}, "ground_state": {"method": "r²SCAN", "program": "dft", "energy_above_hull_meV_per_atom": 8, "magnetic_order": "none"}, "notes_on_the_results": {"notes": ["The remaining notes are on the crystal's structure and ground state.", "Without spin–orbit coupling, a wide gap in r²SCAN of an oxide of Bi is typically within about 10% of the measured edge of absorption."]}, "run_times": {"this_property": ["r²SCAN single point with band energies, 2 runs (18 atoms, 36 k-points): 4 s (bands at 1 k-point) and 11 s (bands at 42 k-points) on 4 vCPUs (AMD EPYC).", "r²SCAN single point with band energies, 5 runs (18 atoms, 36 k-points): from 7 s (bands at 138 k-points) to 32 s (bands at 320 k-points) on 16 vCPUs, summing to 81 s.", "BoltzTraP2, band interpolation and Boltzmann transport (18 atoms, 6 bands, 651 irreducible k-points): 14 s on 4 vCPUs (AMD EPYC).", "Together these used 24 vCPU-minutes."]}}